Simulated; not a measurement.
{"series": "H that leaves one passivated site, to end in a nearby bond (at H114, a dangling bond on Si, backed by two Ge and one O) in a stack of HfO₂/SiO₂ on Si₀.₇₅Ge₀.₂₅(001), by the charge", "what_changes": "the charge", "about": "These values are gathered from the members' own records, and the series may have further members that aren't given here. A pair of members is compared in the methods that have both. The methods disagree on it if two put it in opposite orders, each by more than any stated margin, and it's otherwise too close to tell if one is within that margin. Signs are counted likewise. A percentage is null where the mean size is within the margin. Agreement between methods doesn't show that they're right.", "quantities": [{"quantity": "the reverse barrier, in eV", "methods_and_checks": [{"for": ["−1", "+1"], "about": "Plane-wave PAW DFT, with waves that fade out about a cutoff of 510 eV and end at 561, the one k-point (¼, ¼, ¼) and 0.01 eV of Gaussian smearing. A learned potential proposed each route, and r²SCAN and HSE06 each relaxed its ends and its elastic band, unless a member's note says otherwise. The other hybrids are single points on HSE06's path, and the other functionals on r²SCAN's. Each member has its own lowest route, so the partner atoms can differ, as well as what the series changes. A route has a start and an end. Each is this route's own local minimum, with the reactants or the products side by side, and their lowest form can lie well under it. Against 10 measured activation energies of H₂'s reaction with dangling bonds and of the H's loss, with zero-point terms, HSE06 was 0.35 eV off on average (16% of their size). That missed our marks, but beat predicting no change between like cases. The others' mean misses were: HISS 0.36 eV (17%), r²SCAN 0.39 eV (18%). At the Si and Ge of a channel, its barriers counted from H₂ in the gas were on average 0.33 eV too low (21%), and its energies to free an H atom 0.48 eV too high (18%). Some of the measured barriers count from H₂ dissolved in the oxide, which could move that first error by 0.1 eV (6%) either way. Those are all in Si, SiGe, SiC or SiO₂, and no other material's, passivant's or step's energy was checked. For HfO₂/SiO₂ on Si₀.₇₅Ge₀.₂₅(001), the HSE06 barrier for holes from amorphous HfO₂ into amorphous SiO₂, as a mean over its interfaces, is 0.54 eV (53%) under the median of 2 laboratories' measurements. "}, {"for": ["no added charge"], "about": "Plane-wave PAW DFT, with waves that fade out about a cutoff of 510 eV and end at 561, the one k-point (¼, ¼, ¼) and 0.01 eV of Gaussian smearing. A learned potential proposed each route, and r²SCAN and HSE06 each relaxed its ends and its elastic band, unless a member's note says otherwise. The other hybrids are single points on HSE06's path, and the other functionals on r²SCAN's. Each member has its own lowest route, so the partner atoms can differ, as well as what the series changes. A route has a start and an end. Each is this route's own local minimum, with the reactants or the products side by side, and their lowest form can lie well under it. Against 10 measured activation energies of H₂'s reaction with dangling bonds and of the H's loss, with zero-point terms, HSE06 was 0.35 eV off on average (16% of their size). That missed our marks, but beat predicting no change between like cases. The others' mean misses were: HISS 0.36 eV (17%), r²SCAN 0.39 eV (18%). At the Si and Ge of a channel, its barriers counted from H₂ in the gas were on average 0.33 eV too low (21%), and its energies to free an H atom 0.48 eV too high (18%). Some of the measured barriers count from H₂ dissolved in the oxide, which could move that first error by 0.1 eV (6%) either way. Those are all in Si, SiGe, SiC or SiO₂, and no other material's, passivant's or step's energy was checked."}], "members": [{"member": "−1", "note": "It breaks Si4–H290. It forms Si1–H290. In HSE06 and r²SCAN H290 ends on Si1 alone, and not midway in a bond.", "HSE06": 0.65, "HISS": 0.84, "r²SCAN": 0.64}, {"member": "no added charge", "note": "It breaks Si1–Ge10 and Si4–H290. It forms Si1–H290. In HSE06 and r²SCAN H290 ends on Si1 alone, and not midway in a bond.", "HSE06": 1.21, "HISS": 1.32, "r²SCAN": 1.24, "RPBE": 1.07}, {"member": "+1", "note": "It breaks Si1–Ge10 and Si4–H290. It forms Si1–H290 and Ge10–H290. In r²SCAN H290 ends on Si1 alone, and not midway in a bond. The two paths differ in whether Ge10–H290 changes, so some of the functionals' spread may come from that.", "HSE06": 1.0, "HISS": 1.13, "r²SCAN": 1.08}], "agreement": {"margin": 0.05, "all methods": {"on_each_member's_sign": {"agree": 3, "disagree": 0}, "on_each_pair's_order": {"agree": 3, "disagree": 0}}, "HISS against HSE06": {"on_each_member's_sign": {"agree": 3, "disagree": 0}, "on_each_pair's_order": {"agree": 3, "disagree": 0}, "mean_difference": 0.143, "mean_absolute_difference_as_percent_of_the_mean_size": 15.0, "mean_absolute_difference_in_changes_between_members_as_percent_of_their_mean_size": 14.3}, "r²SCAN against HSE06": {"on_each_member's_sign": {"agree": 3, "disagree": 0}, "on_each_pair's_order": {"agree": 3, "disagree": 0}, "mean_difference": 0.0333, "mean_absolute_difference_as_percent_of_the_mean_size": 4.2, "mean_absolute_difference_in_changes_between_members_as_percent_of_their_mean_size": 16.1}}}, {"quantity": "the top's height over the separated reactants, with the site neutral, any molecule in the gas and any carrier at the band edge of Si₀.₇₅Ge₀.₂₅, in eV", "methods_and_checks": [{"for": ["−1", "+1"], "about": "Plane-wave PAW DFT, with waves that fade out about a cutoff of 510 eV and end at 561, the one k-point (¼, ¼, ¼) and 0.01 eV of Gaussian smearing. A learned potential proposed each route, and r²SCAN and HSE06 each relaxed its ends and its elastic band, unless a member's note says otherwise. The other hybrids are single points on HSE06's path, and the other functionals on r²SCAN's. Each member has its own lowest route, so the partner atoms can differ, as well as what the series changes. A route has a start and an end. Each is this route's own local minimum, with the reactants or the products side by side, and their lowest form can lie well under it. Against 10 measured activation energies of H₂'s reaction with dangling bonds and of the H's loss, with zero-point terms, HSE06 was 0.35 eV off on average (16% of their size). That missed our marks, but beat predicting no change between like cases. The others' mean misses were: HISS 0.36 eV (17%), r²SCAN 0.39 eV (18%). At the Si and Ge of a channel, its barriers counted from H₂ in the gas were on average 0.33 eV too low (21%), and its energies to free an H atom 0.48 eV too high (18%). Some of the measured barriers count from H₂ dissolved in the oxide, which could move that first error by 0.1 eV (6%) either way. Those are all in Si, SiGe, SiC or SiO₂, and no other material's, passivant's or step's energy was checked. For HfO₂/SiO₂ on Si₀.₇₅Ge₀.₂₅(001), the HSE06 barrier for holes from amorphous HfO₂ into amorphous SiO₂, as a mean over its interfaces, is 0.54 eV (53%) under the median of 2 laboratories' measurements. "}, {"for": ["no added charge"], "about": "Plane-wave PAW DFT, with waves that fade out about a cutoff of 510 eV and end at 561, the one k-point (¼, ¼, ¼) and 0.01 eV of Gaussian smearing. A learned potential proposed each route, and r²SCAN and HSE06 each relaxed its ends and its elastic band, unless a member's note says otherwise. The other hybrids are single points on HSE06's path, and the other functionals on r²SCAN's. Each member has its own lowest route, so the partner atoms can differ, as well as what the series changes. A route has a start and an end. Each is this route's own local minimum, with the reactants or the products side by side, and their lowest form can lie well under it. Against 10 measured activation energies of H₂'s reaction with dangling bonds and of the H's loss, with zero-point terms, HSE06 was 0.35 eV off on average (16% of their size). That missed our marks, but beat predicting no change between like cases. The others' mean misses were: HISS 0.36 eV (17%), r²SCAN 0.39 eV (18%). At the Si and Ge of a channel, its barriers counted from H₂ in the gas were on average 0.33 eV too low (21%), and its energies to free an H atom 0.48 eV too high (18%). Some of the measured barriers count from H₂ dissolved in the oxide, which could move that first error by 0.1 eV (6%) either way. Those are all in Si, SiGe, SiC or SiO₂, and no other material's, passivant's or step's energy was checked."}], "members": [{"member": "−1", "note": "It breaks Si4–H290. It forms Si1–H290. In HSE06 and r²SCAN H290 ends on Si1 alone, and not midway in a bond.", "HSE06": 2.41, "HISS": 2.64, "r²SCAN": 2.37}, {"member": "no added charge", "note": "It breaks Si1–Ge10 and Si4–H290. It forms Si1–H290. In HSE06 and r²SCAN H290 ends on Si1 alone, and not midway in a bond.", "HSE06": 2.89, "HISS": 3.19, "r²SCAN": 2.83, "RPBE": 2.57}, {"member": "+1", "note": "It breaks Si1–Ge10 and Si4–H290. It forms Si1–H290 and Ge10–H290. In r²SCAN H290 ends on Si1 alone, and not midway in a bond. The two paths differ in whether Ge10–H290 changes, so some of the functionals' spread may come from that.", "HSE06": 2.9, "HISS": 2.95, "r²SCAN": 3.01}], "agreement": {"margin": 0.05, "all methods": {"on_each_member's_sign": {"agree": 3, "disagree": 0}, "on_each_pair's_order": {"agree": 2, "disagree": 1}}, "HISS against HSE06": {"on_each_member's_sign": {"agree": 3, "disagree": 0}, "on_each_pair's_order": {"agree": 2, "disagree": 0, "too_close_to_tell": 1}, "mean_difference": 0.193, "mean_absolute_difference_as_percent_of_the_mean_size": 7.1, "mean_absolute_difference_in_changes_between_members_as_percent_of_their_mean_size": 51.0}, "r²SCAN against HSE06": {"on_each_member's_sign": {"agree": 3, "disagree": 0}, "on_each_pair's_order": {"agree": 2, "disagree": 0, "too_close_to_tell": 1}, "mean_difference": 0.00333, "mean_absolute_difference_as_percent_of_the_mean_size": 2.6, "mean_absolute_difference_in_changes_between_members_as_percent_of_their_mean_size": 34.7}}}]}